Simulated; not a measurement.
{"formula": "InSn3Se4", "space_group": "P4/mmm", "property": "electric field gradients and quadrupole couplings", "method": {"name": "r²SCAN+rVV10", "program": "dft", "known_error": "In our tests on 74 crystals, 83 quadrupole couplings of various elements lay typically 10% from the measured ones, and within 25% four times in five, though small ones can be far off."}, "notes": ["The gradients are for atoms at rest. Vzz is the tensor's principal value of largest size. A coupling is the size of eQVzz/h, for the isotope's tabulated quadrupole moment Q (Stone, IAEA, INDC(NDS)-0833, 2021). A site's number counts its element's sites in the structure's order.", "Spin–orbit coupling is left out, which can move the gradients at and beside In and Sn. In our tests it moved some heavy elements' by next to nothing, and Bi's in Bi₂Se₃ by over half."], "caution": "Some of these results are doubtful; see the notes after them.", "structure": {"cell": {"a": 4.199, "c": 11.952}, "sites": [["In", "1a", 0, 0, 0], ["Sn", "1b", 0, 0, 0.5], ["Sn", "2h", 0.5, 0.5, 0.2494], ["Se", "1c", 0.5, 0.5, 0], ["Se", "1d", 0.5, 0.5, 0.5], ["Se", "2g", 0, 0, 0.2482]], "relaxed_in": "r²SCAN+rVV10", "starting_structure": "a calculated one from the Alexandria database"}, "values": {"sites": {"In": {"Vzz_1e21_V_per_m2": 0.45, "asymmetry": 0.0, "Vzz_axis": "along c (towards a neighbouring Se)", "isotope": "115In", "quadrupole_coupling_size_MHz": 8.33, "highest_NQR_line_MHz": 1.39}, "Sn1": {"Vzz_1e21_V_per_m2": 0.22, "asymmetry": 0.0}, "Sn2": {"Vzz_1e21_V_per_m2": 0.94, "asymmetry": 0.0}, "Se1": {"Vzz_1e21_V_per_m2": -2.2, "asymmetry": 0.0}, "Se2": {"Vzz_1e21_V_per_m2": null}, "Se3": {"Vzz_1e21_V_per_m2": -0.81, "asymmetry": 0.0}}}, "ground_state": {"method": "r²SCAN+rVV10", "program": "dft", "energy_above_hull_meV_per_atom": 65, "magnetic_order": "none"}, "notes_on_the_results": {"notes": ["In 10²¹ V/m², Vzz comes out as −0.04 (asymmetry 0.00) at Se2. That isn't given as a value, since it changes much with the k-points.", "By Löwdin's projections, In's p orbital along the axis of Vzz holds 0.46 electrons, and the two across it 0.46 each on average. These counts move charge from anions to cations, so they compare only between sites with like neighbours, and to about 0.03 electron. In our tests an imbalance of under 0.2 electron followed the gradient poorly.", "At Sn1, Sn2, Se1 and Se3, a coarser mesh of k-points may change the gradient by up to a quarter, or by 0.04 × 10²¹ V/m² where it is small.", "The remaining notes are on the crystal's structure and ground state.", "The crystal's relaxation began in space group P4mm with 8 atoms in the primitive cell, and ended within 0.03 Å of the higher symmetry of space group P4/mmm."]}, "run_times": {"this_property": ["r²SCAN+rVV10 single point with electric field gradients, 2 runs (8 atoms): 12 s (968 k-points) and 20 s (1,960 k-points) on 16 vCPUs (Intel Xeon).", "r²SCAN+rVV10 single point (8 atoms, 432 k-points): 66 s on 4 vCPUs (Intel Xeon).", "Together these used 13 vCPU-minutes."]}}